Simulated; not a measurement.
{"formula": "Ca2MgTeO6", "space_group": "P2_1/c", "property": "Raman spectrum", "method": {"name": "harmonic modes at Γ, from force constants, Born charges and Raman tensors by perturbation theory in r²SCAN, with Placzek's formula for a powder's areas at 532 nm and 300 K, off resonance", "program": "The DFT code, with our own scripts for the modes, their symmetries and their areas", "known_error": "In our tests on 40 insulators, half of 110 measured Raman lines were met within 1.4%, and nine in ten within 7%; the line of largest area was the one that is measured strongest in 8 of 10 crystals (whose spectra we took from memory), and no efficiency was set against a measured one."}, "notes": ["Strongest means of largest area. Widths aren't calculated, and a narrow line may stand taller.", "Only a few kinds of bond are examined in naming a mode's motion, so it may also stretch others.", "The values leave out spin–orbit coupling.", "The remaining notes are on the crystal's structure and ground state.", "The gap in r²SCAN is typically 20 to 30% too narrow, by our tests."], "values": {"lines_allowed_by_symmetry": 24, "strongest_line_cm-1": 741, "strongest_line_percent_of_area": 66, "strongest_line_efficiency_1e-9_per_cm_per_sr": 250, "total_efficiency_1e-9_per_cm_per_sr": 370, "lines": [{"frequency_cm-1": 155, "symmetry": "Ag", "area_percent_of_strongest": 2, "kinetic_energy_and_motion": "O 79%, Ca 21%"}, {"frequency_cm-1": 173, "symmetry": "Ag", "area_percent_of_strongest": 1, "kinetic_energy_and_motion": "Ca 85%"}, {"frequency_cm-1": 173, "symmetry": "Bg", "area_percent_of_strongest": "<1", "kinetic_energy_and_motion": "Ca 53%, O 47%"}, {"frequency_cm-1": 185, "symmetry": "Ag", "area_percent_of_strongest": 4, "kinetic_energy_and_motion": "Ca 75%, O 25%"}, {"frequency_cm-1": 197, "symmetry": "Bg", "area_percent_of_strongest": 2, "kinetic_energy_and_motion": "O 63%, Ca 37%"}, {"frequency_cm-1": 209, "symmetry": "Bg", "area_percent_of_strongest": 1, "kinetic_energy_and_motion": "O 91%"}, {"frequency_cm-1": 215, "symmetry": "Bg", "area_percent_of_strongest": "<1", "kinetic_energy_and_motion": "Ca 73%, O 27%"}, {"frequency_cm-1": 249, "symmetry": "Bg", "area_percent_of_strongest": 2, "kinetic_energy_and_motion": "Ca 84%, O 16%"}, {"frequency_cm-1": 255, "symmetry": "Ag", "area_percent_of_strongest": 2, "kinetic_energy_and_motion": "O 79%, Ca 21%"}, {"frequency_cm-1": 257, "symmetry": "Ag", "area_percent_of_strongest": 2, "kinetic_energy_and_motion": "Ca 76%, O 24%"}, {"frequency_cm-1": 302, "symmetry": "Ag", "area_percent_of_strongest": 1, "kinetic_energy_and_motion": "O 81%, Ca 19%"}, {"frequency_cm-1": 313, "symmetry": "Bg", "area_percent_of_strongest": "<1", "kinetic_energy_and_motion": "O 65%, Ca 35%"}, {"frequency_cm-1": 393, "symmetry": "Ag", "area_percent_of_strongest": 3, "kinetic_energy_and_motion": "O 97%"}, {"frequency_cm-1": 423, "symmetry": "Bg", "area_percent_of_strongest": 3, "kinetic_energy_and_motion": "O 95%"}, {"frequency_cm-1": 457, "symmetry": "Bg", "area_percent_of_strongest": 7, "kinetic_energy_and_motion": "O 99%"}, {"frequency_cm-1": 458, "symmetry": "Ag", "area_percent_of_strongest": 7, "kinetic_energy_and_motion": "O 100%"}, {"frequency_cm-1": 464, "symmetry": "Ag", "area_percent_of_strongest": 9, "kinetic_energy_and_motion": "O 100%"}, {"frequency_cm-1": 483, "symmetry": "Bg", "area_percent_of_strongest": "<1", "kinetic_energy_and_motion": "O 99%"}, {"frequency_cm-1": 591, "symmetry": "Ag", "area_percent_of_strongest": 1, "kinetic_energy_and_motion": "O 100%; stretches Te–O"}, {"frequency_cm-1": 595, "symmetry": "Ag", "area_percent_of_strongest": 1, "kinetic_energy_and_motion": "O 100%; stretches Te–O"}, {"frequency_cm-1": 597, "symmetry": "Bg", "area_percent_of_strongest": "<1", "kinetic_energy_and_motion": "O 100%; stretches Te–O"}, {"frequency_cm-1": 715, "symmetry": "Bg", "area_percent_of_strongest": "<1", "kinetic_energy_and_motion": "O 98%; stretches Te–O"}, {"frequency_cm-1": 730, "symmetry": "Bg", "area_percent_of_strongest": "<1", "kinetic_energy_and_motion": "O 100%; stretches Te–O"}, {"frequency_cm-1": 741, "symmetry": "Ag", "area_percent_of_strongest": 100, "kinetic_energy_and_motion": "O 100%; stretches Te–O"}], "optical_modes_by_where_symmetry_allows_them": {"Raman": "12Ag + 12Bg", "infrared": "17Au + 16Bu"}, "mean_electronic_permittivity": 3.45}, "structure": {"cell": {"a": 5.431, "b": 5.558, "c": 9.436, "beta": 124.98}, "sites": [["Ca", "4e", 0.2371, 0.0487, 0.7487], ["Mg", "2a", 0, 0, 0], ["Te", "2d", 0.5, 0, 0.5], ["O", "4e", 0.171, 0.1962, 0.4562], ["O", "4e", 0.259, 0.7169, 0.4514], ["O", "4e", 0.3485, 0.0285, 0.26]], "relaxed_in": "r²SCAN", "starting_structure": "a calculated one from the Alexandria database"}, "ground_state": {"method": "r²SCAN", "program": "dft", "energy_above_hull_meV_per_atom": 0, "magnetic_order": "none"}, "notes_on_the_results": {"notes": ["In the vibration at 741 cm⁻¹, with the largest move of an atom taken as 0.1 Å, the first-order changes of length include +0.09 to +0.10 Å for Te–O (1.92 to 1.93 Å long), −0.09 Å for Mg–O (2.07 to 2.09 Å long) and −0.04 to +0.01 Å for Ca–O (2.34 to 2.74 Å long, and changing most at 2.36).", "For the three strongest lines, the sites with at least 15% of the kinetic energy are: O3 (35%), O2 (33%) and O1 (32%) in the Ag line at 741 cm⁻¹; O1 (47%), O3 (36%) and O2 (17%) in the Ag line at 464 cm⁻¹; O2 (51%), O1 (27%) and O3 (22%) in the Ag line at 458 cm⁻¹. An element's sites are numbered in the structure's order.", "A separate calculation of its harmonic spectrum, by frozen waves, found no imaginary mode at its own wavevectors."]}, "run_times": {"this_property": ["r²SCAN DFPT Γ-point phonons, permittivity and Born charges with their ground state (20 atoms, 36 k-points, further k-points of its own for the field's response): 40 s on 16 vCPUs (AMD EPYC).", "r²SCAN DFPT Raman tensors and χ⁽²⁾ with their ground state (20 atoms, 18 k-points, 48-point k-mesh for the density and further k-points of its own for the field's response): 2.0 min on 16 vCPUs (Intel Xeon).", "Together these used 42 vCPU-minutes."]}}